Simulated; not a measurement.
{"formula": "LiH3F4", "space_group": "R-3c", "property": "refractive index and optical absorption", "method": {"name": "r²SCAN by independent particles, moved to HSE06's gap, without excitons, local fields, phonons or spin–orbit coupling", "program": "dft", "known_error": "In our tests on 54 crystals with direct gaps over 1.2 eV, it missed the refractive index measured below the gap by 3% on average, while Abbe numbers were about a quarter too high, and absorption near the edge was often only half the measured."}, "notes": ["The onsets rest on HSE06's gap, which is too narrow in such halides, and leave out excitons, which lower a real edge and so take back part of that error. In our tests on five, that gap lay from 1.5 eV under the measured edge of absorption to 0.3 above it.", "The remaining notes are on the crystal's structure and ground state.", "The gap of a halide in r²SCAN is typically 25 to 35% too narrow, by our tests."], "caution": "The crystal's structure or ground state is in some doubt; see the notes after the results.", "values": {"refractive_index_at_long_wavelengths": 1.35, "electronic_permittivity": 1.81, "refractive_index_at_589_nm": 1.35, "refractive_index_at_589_nm_by_polarisation": {"across c": 1.37, "along c": 1.3}, "birefringence_at_long_wavelengths": 0.069, "birefringence_at_589_nm": 0.07, "abbe_number": 140, "onset_of_direct_absorption_at_1_per_μm_eV": 10.7, "onset_above_band_gap_eV": 0.36, "onset_of_direct_absorption_at_10_per_μm_eV": 11.22, "direct_absorption_at_589_nm_per_μm": 0, "efficiency_of_an_ideal_solar_cell_0.5_μm_thick_by_direct_absorption_percent": 0.0}, "structure": {"cell": {"a": 5.657, "c": 14.068}, "sites": [["Li", "6b", 0, 0, 0], ["H", "18e", 0.2362, 0, 0.25], ["F", "6a", 0, 0, 0.25], ["F", "18e", 0.4138, 0, 0.25]], "relaxed_in": "r²SCAN", "starting_structure": "a guess, made by putting other elements into another crystal's structure, and relaxing or resizing it with learned potentials"}, "ground_state": {"method": "r²SCAN", "program": "dft", "energy_above_hull_meV_per_atom": 7, "magnetic_order": "none"}, "notes_on_the_results": {"notes": ["Every transition is moved up by 1.54 eV, which makes the least direct gap 10.34 eV, as in HSE06. That is also its band gap.", "The transition across r²SCAN's least direct gap, at Γ, is forbidden or nearly so: its Kane energy 2|p|²/m is under 0.01 eV. The first transition at that point whose mean Kane energy is 1 eV or more lies 0.32 eV higher.", "Direct absorption that is under 1 per μm, but can still matter in a thick piece, begins at the least direct gap of 10.34 eV.", "Some polarisation reaches 1 per μm at 10.66 eV, and at 10.95 eV all of them do, a spread of 0.29 eV. By axis, it is first reached at 10.95 eV across c and 10.66 eV along c.", "Up to 17 eV, the mean ε₂, smoothed by 0.1 eV, has peaks of 0.96 at 13.6 eV and 1.4 at 15.8 eV.", "The remaining notes are on the crystal's structure and ground state.", "The crystal's relaxation moved far from the starting structure."]}, "run_times": {"this_property": ["HSE06 single point with band energies (16 atoms, 50 k-points, bands at 2 k-points): 13 s on 16 vCPUs (Intel Xeon).", "r²SCAN single point with independent-particle optics (16 atoms, 5×5×5 k-mesh, 78 bands, k·p interpolation between the k-points): 25 s on 4 vCPUs (Intel Xeon).", "r²SCAN single point with independent-particle optics (16 atoms, 5×5×5 k-mesh, 1 k-point for the optics, 32 empty bands): 7 s on 4 vCPUs (Intel Xeon).", "Together these used 5.6 vCPU-minutes."]}}